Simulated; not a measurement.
{"material": "arsenene on MoS₂", "family": "stacked monolayers of unlike semiconductors", "design": {"first": "MoS2", "second": "arsenene"}, "what": "The band offsets of one monolayer on another. The barrier for an electron is the second sheet's conduction edge less the first's, and for a hole the first's valence edge less the second's. Where a sheet's two faces are of different elements, the one named last faces the other sheet. A polar sheet's free structure may be given either way up. No sheet's stability was tested. Structures are Cartesian, in Å.", "method": "Each free sheet is relaxed in r²SCAN+rVV10 within its structure type, after a rough relaxation in PBEsol. Its band edges against the vacuum are HSE06's, with r²SCAN's shift by spin–orbit coupling. A slightly strained common cell, relaxed in r²SCAN+rVV10, adds the dipole that joining makes. It stands for a twisted or incommensurate stack, on which the spacing and binding depend. The sheets' mixing of states and screening of each other are left out, as are excitons, and an alloy is one ordered cell. All is in VASP, without spin polarisation.", "check_against_measurements": {"summary": "No barrier for electrons was scored against a measurement in this family. Five between dichalcogenides of Mo, W or Pt were missed by 0.07 eV on average (Baranowski 2017, Li 2021, Catanzaro 2023, Zhao 2024, Zhang 2025). The one that was found for another sheet, from MoS₂ into BN, is converted from two measurements for holes that disagree (Xing 2020, Huberich 2026), and the calculation is 1.3 eV under their mean. The barrier for holes failed its check, mostly through doubtful measurements that it missed by up to 2.8 eV, as from WSe₂ into SnS₂ (Zribi 2019). It was 0.4 to 0.5 eV too small into BN from three dichalcogenides (Ulstrup 2019, Sushko 2020, Magorrian 2022), and 0.4 too large from MoSe₂ into PbI₂ (Xiao 2020). From WS₂ into GaS it is 0.97 eV, against 0.58 for stoichiometric GaS and 0.92 for a sulphur-poor film (Lu 2021). The least change below is a guess from those misses. No binding energy was checked.", "properties": {"barrier for electrons": {"bar": "unchecked", "least_change_taken_as_resolved": "0.6 eV"}}, "failed": {"barrier for holes": "an error in a change of 1.12 eV, against a bar of 0.35 and 1.07 for predicting no change, mostly through three doubtful measurements among nine"}}, "caution": "Some of these results are doubtful; see the notes after them.", "first": {"name": "MoS2", "formula": "MoS2", "structure_type": "trigonal prisms, like MoS₂", "edges_against_the_facing_vacuum_eV": {"r2SCAN": {"valence": -6.111, "conduction": -4.344}, "HSE06": {"valence": -6.361, "conduction": -4.207}, "HSE06_with_spin_orbit_shift": {"valence": -6.286, "conduction": -4.212}}, "edges_in_this_cell's_zone": ["K", "K"], "gap_eV": 2.074, "least_direct_gap_eV": 2.074, "vacuum_rise_from_far_to_facing_side_eV": 0.0, "before_relaxing": {"symbols": ["S", "Mo", "S"], "cell": [[3.1571, 0.0, 0.0], [-1.57855, 2.734129, 0.0], [0.0, 0.0, 17.153204]], "positions": [[-0.0, 1.822753, 7.0], [0.0, 0.0, 8.576602], [-0.0, 1.822753, 10.153204]]}, "relaxed": {"symbols": ["S", "Mo", "S"], "cell": [[3.174149, 0.0, 0.0], [-1.587075, 2.748894, 0.0], [0.0, 0.0, 17.111484]], "positions": [[-0.0, 1.832596, 7.0], [-0.0, 0.0, 8.555742], [-0.0, 1.832596, 10.111484]]}}, "second": {"name": "arsenene", "formula": "As", "structure_type": "a buckled honeycomb", "edges_against_the_facing_vacuum_eV": {"r2SCAN": {"valence": -5.662, "conduction": -3.724}, "HSE06": {"valence": -5.839, "conduction": -3.596}, "HSE06_with_spin_orbit_shift": {"valence": -5.713, "conduction": -3.596}}, "edges_in_this_cell's_zone": ["Γ", "0.68 Å⁻¹ from Γ"], "gap_eV": 2.117, "least_direct_gap_eV": 2.726, "vacuum_rise_from_far_to_facing_side_eV": 0.0, "before_relaxing": {"symbols": ["As", "As"], "cell": [[3.5224, 0.0, 0.0], [-1.7612, 3.050488, 0.0], [0.0, 0.0, 15.236379]], "positions": [[0.0, 0.0, 7.0], [0.0, 2.033659, 8.236379]]}, "relaxed": {"symbols": ["As", "As"], "cell": [[3.564019, 0.0, 0.0], [-1.78201, 3.086531, 0.0], [0.0, 0.0, 15.377451]], "positions": [[0.0, 0.0, 7.0], [0.0, 2.057687, 8.377451]]}}, "alignment": "type II, with electrons in MoS₂ and holes in arsenene, 1.55 eV apart", "barriers_from_first_into_second_eV": {"electron": 0.565, "hole": -0.522}, "stack": {"principal_strains": [[-0.0137, -0.0137], [0.0143, 0.0143]], "spacing_A": 3.535, "rigid_binding_meV_per_A2": 14.37, "rise_of_second_sheet_by_the_dipole_eV": -0.05, "before_relaxing": {"symbols": ["S", "Mo", "S", "S", "Mo", "S", "S", "Mo", "S", "S", "Mo", "S", "As", "As", "As", "As", "As", "As"], "cell": [[6.261293, 0.0, 0.0], [-3.130647, 5.422439, 0.0], [0.0, 0.0, 21.881935]], "positions": [[0.0, 1.80748, 7.0], [0.0, 0.0, 8.555742], [0.0, 1.80748, 10.111484], [-1.565323, 4.518699, 7.0], [-1.565324, 2.71122, 8.555742], [-1.565323, 4.518699, 10.111484], [3.130647, 1.80748, 7.0], [3.130646, 0.0, 8.555742], [3.130647, 1.80748, 10.111484], [1.565323, 4.518699, 7.0], [1.565323, 2.71122, 8.555742], [1.565323, 4.518699, 10.111484], [3.440646, 1.97748, 14.881935], [2.397097, 0.17, 13.504484], [0.31, 3.78496, 14.881935], [-0.733549, 1.97748, 13.504484], [0.31, 0.17, 14.881935], [2.397097, 3.78496, 13.504484]]}, "relaxed": {"symbols": ["S", "Mo", "S", "S", "Mo", "S", "S", "Mo", "S", "S", "Mo", "S", "As", "As", "As", "As", "As", "As"], "cell": [[6.261293, 0.0, 0.0], [-3.130647, 5.422439, 0.0], [0.0, 0.0, 22.042587]], "positions": [[0.0002, 1.807397, 7.0], [-0.000113, -0.000357, 8.569531], [0.002972, 1.807145, 10.135849], [-1.565468, 4.518582, 7.000457], [4.696431, 2.710891, 8.569771], [-1.56615, 4.51666, 10.140301], [3.130721, 1.80758, 7.000724], [3.129863, 0.000247, 8.569768], [3.131329, 1.807735, 10.14251], [1.565265, 4.518813, 7.000299], [1.565887, 2.711657, 8.569501], [1.562414, 4.52068, 10.138656], [3.440136, 1.977303, 15.042587], [2.398653, 0.171632, 13.672607], [0.310265, 3.785224, 15.039322], [-0.737417, 1.978734, 13.676044], [0.310732, 0.169961, 15.038273], [2.398803, 3.782151, 13.673936]]}}, "notes_on_the_results": {"warnings": ["One barrier is too near zero for this method to settle the type of alignment."]}, "run_times": ["r²SCAN+rVV10 relaxation of a free sheet in VASP, on 10×10 k-points (3 atoms): 214 s on 16 vCPUs (AMD EPYC).", "r²SCAN and HSE06 bands of a free sheet in VASP, on 18×18 k-points, 2 runs (2 to 3 atoms): 73 to 207 s each on 16 vCPUs (AMD EPYC).", "r²SCAN bands of a free sheet with spin–orbit coupling in VASP, on 36×36 k-points, 2 runs (2 to 3 atoms): 79 to 238 s each on 16 vCPUs (AMD EPYC).", "r²SCAN+rVV10 relaxation of a free sheet in VASP, on 9×9 k-points (2 atoms): 162 s on 16 vCPUs (AMD EPYC).", "r²SCAN+rVV10 search for the stack's spacing in VASP, on 4×4 k-points (18 atoms): 578 s on 16 vCPUs (AMD EPYC).", "r²SCAN+rVV10 relaxation of the stack in VASP, on 4×4 k-points (18 atoms): 292 s on 16 vCPUs (AMD EPYC).", "r²SCAN+rVV10 energy and dipole of the stack in VASP, on 4×4 k-points (18 atoms): 147 s on 16 vCPUs (AMD EPYC).", "r²SCAN+rVV10 energy and dipole of the stack's lower sheet in VASP, on 4×4 k-points (12 atoms): 152 s on 16 vCPUs (AMD EPYC).", "r²SCAN+rVV10 energy and dipole of the stack's upper sheet in VASP, on 4×4 k-points (6 atoms): 85 s on 16 vCPUs (AMD EPYC)."]}